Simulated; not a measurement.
{"formula": "Ta4AlC3", "space_group": "P6_3/mmc", "property": "the thermal expansion, the Grüneisen parameter, and the volume and bulk modulus when warm", "method": {"name": "quasi-harmonic phonons, starting from the crystal as relaxed in r²SCAN", "program": "The DFT code; the learned potential PET-OMAD; the learned potential PET-MAD; the learned potential PET-OMat", "settings": {"functional": "r2SCAN", "axes": false}, "run_in": "r²SCAN", "by_quantity": ["bulk modulus: r²SCAN, Reuss's bound at 300 K", "Grüneisen parameter: r²SCAN, quasi-harmonic to first order, at 300 K", "heat capacity: r²SCAN, quasi-harmonic to first order, at constant pressure, with the electrons' part, if any, at 300 K", "linear thermal expansion: r²SCAN, quasi-harmonic to first order, at 300 K; a mean over directions", "mean linear thermal expansion: r²SCAN, quasi-harmonic to first order; a mean over directions"], "in_general": "Phonons at a few wavevectors are calculated with the crystal pulled and pushed, after relaxing it in the chosen functional. Grüneisen's relation gives the expansion, at the volume of 0 K. Further anharmonicity and magnetic disorder are left out. For 50 simple crystals at 300 K, PBEsol and r²SCAN were typically 5–10% off measurement, and one time in ten a quarter off (Adachi, 2009; Corruccini and Gniewek, 1961; others). The DFT code gives the forces and stresses. Our own scripts take the compliance and the phonons by finite differences, and sum over the modes. Learned potentials, on structures that they relaxed, usually guide the choice of wavevectors and swelling.", "caveats": ["Learned potentials only chose its wavevectors and screened its stability.", "This first-order formula was chosen here over the full quasi-harmonic one because it matched measured expansions better, and this crystal may have been among those compared.", "Two forms have this group. This is α, of the Ti₄AlN₃ type, and β is calculated apart."]}, "values": {"mean_linear_thermal_expansion_at_300_K_by_r²SCAN_in_10⁻⁶/K": 5.6, "mean_linear_thermal_expansion_from_300_to_1000_K_by_r²SCAN_in_10⁻⁶/K": 6.5, "mean_Grüneisen_parameter_at_300_K_by_r²SCAN": 1.61, "thermal_pressure_coefficient_at_300_K_by_r²SCAN_in_MPa/K": 4.07, "Reuss_bulk_modulus_at_300_K_by_r²SCAN_in_GPa": "239.5 (and 246.7 at 0 K without vibrations)", "heat_capacity_at_constant_pressure_at_300_K_by_r²SCAN_in_J/(K·mol_of_atoms)": 19.7, "volume_at_300_K_with_vibrations_by_r²SCAN_in_Å³_per_atom": "12.88 (and 12.78 without them)", "mean_linear_thermal_expansion_at_300_K_in_the_full_quasi-harmonic_approximation_by_r²SCAN_in_10⁻⁶/K": 5.7, "share_of_the_positive_part_of_the_expansion_at_300_K_that_modes_with_a_negative_Grüneisen_parameter_cancel_by_r²SCAN_in_%": 0}, "structure": {"cell": {"a": 3.125, "c": 24.168}, "sites": [["Ta", "4e", 0, 0, 0.1574], ["Ta", "4f", "1/3", "2/3", 0.0553], ["Al", "2c", "1/3", "2/3", 0.25], ["C", "2a", 0, 0, 0], ["C", "4f", "1/3", "2/3", 0.6079]], "relaxed_in": "r²SCAN", "starting_structure": "a measured one from the Crystallography Open Database"}, "notes_on_the_results": {"notes": ["Thermal expansion, quasi-harmonic to first order, in the DFT code with r²SCAN. The phonons are frozen waves at 2 special wavevectors, in supercells of up to 64 atoms, with the crystal pulled and pushed by up to 0.8%. As a check, a set that samples the zone more coarsely (one special wavevector, in a supercell of 32 atoms) gives a mean coefficient of 5.4 × 10⁻⁶/K and a mean Grüneisen parameter of 1.57. Both sets were chosen by the learned potentials PET-OMAD and PET-MAD, which give 5.6 and 7.6 × 10⁻⁶/K for the mean coefficient, on structures that the potentials relaxed and DFT didn't.", "At 300 K the mean linear coefficient is 5.6 × 10⁻⁶/K. The mean coefficient is 3.1 at 100 K, 4.7 at 200 K, 6.1 at 400 K, 6.3 at 500 K, 6.6 at 700 K, 6.8 at 1000 K and 6.9 at 1300 K, and averages 6.5 from 300 to 1000 K. The modes and the stiffness are kept as at 0 K, so a real crystal's coefficient usually rises further when hot.", "At 300 K the coefficient is the mean Grüneisen parameter, 1.61, times the heat capacity, 2.53 J/(K cm³), over three times the bulk modulus, 242.5 GPa by Reuss's bound, all at the volume that zero-point motion gives at 0 K. The first two multiply to the thermal pressure coefficient, by which the pressure rises at fixed volume: 4.07 MPa/K. The full quasi-harmonic approximation, which lets the crystal soften as it swells and here, as a simplification, takes each frequency as a straight line in the strain, gives 5.7 × 10⁻⁶/K, which is no surer.", "The lowest third of the modes, at 119 cm⁻¹ on average and with 95% of their kinetic energy on Ta, have a Grüneisen parameter of 1.52, and add 2.2 × 10⁻⁶/K to the mean coefficient. For the middle third (256 cm⁻¹, 54% on Ta) those are 1.98 and 2.5, and for the highest (641 cm⁻¹, 99% on C) 1.20 and 0.9. In the coarser set of wavevectors the parameters differ from these by up to 0.12, and the frequencies by up to 16%. No mode at these wavevectors has a negative Grüneisen parameter.", "Zero-point motion changes the static crystal's volume by +0.46%, and warming to 300 K by a further +0.32%, which makes 12.88 Å³ per atom. That takes the bulk modulus from the static crystal's 246.7 GPa to 239.5. The heat capacity at 300 K is 19.5 J/(K·mol of atoms) at constant volume, and 19.7 at constant pressure. Of each, 0.2 is the electrons'.", "The calculated modes' frequencies follow, in cm⁻¹ at the volume of 0 K, with each one's Grüneisen parameter under an even pressure in brackets. At q = (0, 0, 1/4), which stands for 25.0% of the zone: 2 × 13 (2.00), 19 (1.96), 2 × 36 (2.20), 53 (2.12), 2 × 68 (1.58), 2 × 79 (1.90), 106 (1.14), 2 × 116 (1.56), 2 × 119 (1.77), 2 × 123 (1.75), 2 × 125 (1.85), 126 (1.53), 177 (1.08), 4 × 179 (2.85), 186 (1.27), 204 (0.84), 209 (0.92), 335 (3.08), 335 (3.01), 4 × 545 (1.53), 2 × 595 (1.38), 638 (1.25), 638 (1.26), 2 × 643 (1.18), 2 × 644 (1.16), 2 × 645 (1.16), 2 × 646 (1.16), 675 (1.12), 677 (1.12). At q = (1/2, 0, 1/4), which stands for 75.0% of the zone: 120 (1.88), 120 (2.14), 121 (2.14), 121 (1.79), 127 (1.17), 130 (1.70), 135 (0.24), 138 (1.18), 140 (0.46), 141 (1.29), 146 (1.32), 147 (1.29), 149 (1.48), 150 (1.38), 159 (1.43), 162 (1.40), 177 (3.15), 178 (3.14), 178 (1.50), 179 (1.60), 182 (1.48), 182 (1.50), 192 (1.61), 192 (1.52), 194 (1.43), 195 (1.38), 251 (2.59), 252 (2.58), 2 × 337 (2.78), 2 × 578 (1.36), 606 (1.27), 607 (1.28), 610 (1.26), 611 (1.26), 2 × 630 (1.20), 640 (1.22), 640 (1.21), 653 (1.08), 654 (1.09), 657 (1.11), 658 (1.11), 659 (1.20), 660 (1.20), 2 × 687 (1.11). Here q is in the reciprocal axes of the conventional cell.", "In DFT the crystal is stable at the wavevectors that were calculated, near the volume that zero-point motion gives it, and hasn't been tested elsewhere. The electrons are smeared by 0.25 eV, which can hide an instability that comes from states near the Fermi level. The crystal is stable throughout the zone in the learned potentials PET-OMAD, PET-MAD and PET-OMat, on structures that the potentials relaxed and DFT didn't. Left out are defects, melting and other changes of phase, and any anharmonicity beyond the modes' shift with strain."]}, "run_times": {"this_calculation": ["The learned potential PET-OMAD, relaxation, and quasi-harmonic phonons in supercells (16-atom unit cell): 2.1 min on 4 vCPUs (Intel Xeon).", "The learned potential PET-MAD, relaxation, and quasi-harmonic phonons in supercells (16-atom unit cell): 2.9 min on 4 vCPUs (Intel Xeon).", "The learned potential PET-OMat, relaxation, and quasi-harmonic phonons in supercells (16-atom unit cell): 2.1 min on 4 vCPUs (Intel Xeon).", "r²SCAN single point, 14 runs (16 atoms, 288 k-points): 17 to 29 s each on 4 vCPUs (Intel Xeon), summing to 5.9 min.", "r²SCAN single point, 42 runs: from 17 s (32 atoms, 64 k-points) to 7.7 min (64 atoms, 121 k-points) on 16 vCPUs, summing to 92 min.", "Together these used 25 vCPU-hours."]}}